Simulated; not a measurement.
{"formula": "BaYZn3GaO7", "space_group": "P6_3mc", "property": "quasiparticle band gap", "method": {"name": "G₀W₀ from r²SCAN with the DFT code's correction for the incomplete basis and the self-energy's off-diagonal terms, without phonons or spin–orbit coupling, but for the values that name the coupling", "program": "The DFT code, with the basis correction and the off-diagonal terms from", "known_error": "In our tests on 8 compounds of Zn, G₀W₀ from r²SCAN with the basis correction and the self-energy's diagonal alone missed 4 measured band gaps by 0.3 eV on average (by 11% in the median) and by 0.6 at worst, and was too wide in 3 and too narrow in 1. It lay from 0.13 eV below to 1.20 eV above the 4 measured optical gaps, which excitons can lower, and differed from them by 18% in the median. Spin–orbit coupling was included in those tests. This record also has the off-diagonal terms, which usually narrow the gaps of Zn's oxides. With them and with spin–orbit coupling, in 3 compounds of Zn, G₀W₀ from r²SCAN missed 3 measured band gaps by 0.2 eV on average (by 9% in the median) and by 0.3 at worst, and was too wide in 2 and too narrow in 1."}, "notes": ["For the gap with spin–orbit coupling, each band edge is moved as the coupling moves it in r²SCAN.", "Excitons absorb light below this gap: by some tens of meV in a covalent semiconductor, by up to several tenths of an eV in an oxide, and by 1 to 4 eV where molecular ions or separate groups, such as NO₂⁻ or VO₄³⁻, hold them."], "caution": "Some of these results are doubtful; see the notes after them.", "values": {"band_gap_eV": 4.82, "gap_type": "direct, or nearly so", "valence_top_at": "Γ", "conduction_bottom_at": "Γ", "least_direct_gap_eV": 4.82, "numerical_error_eV": 0.25, "quasiparticle_weight_at_valence_top": 0.77, "quasiparticle_weight_at_conduction_bottom": 0.84, "gap_between_the_same_states_in_r²SCAN_eV": 2.86, "gap_between_the_same_states_with_bare_exchange_eV": 12.8, "band_gap_with_spin_orbit_eV": 4.81, "least_direct_gap_with_spin_orbit_eV": 4.81}, "structure": {"cell": {"a": 6.336, "c": 10.304}, "sites": [["Ba", "2b", "1/3", "2/3", 0], ["Y", "2b", "1/3", "2/3", 0.3488], ["Zn", "6c", 0.1708, 0.8292, 0.6643], ["Ga", "2a", 0, 0, 0.4137], ["O", "2a", 0, 0, 0.2326], ["O", "6c", 0.1588, 0.8412, 0.4719], ["O", "6c", 0.4929, 0.5071, 0.2144]], "relaxed_in": "r²SCAN", "starting_structure": "a calculated one from the Materials Project"}, "ground_state": {"method": "r²SCAN", "program": "dft", "energy_above_hull_meV_per_atom": 0, "band_gap_eV": 2.86, "magnetic_order": "none"}, "notes_on_the_results": {"notes": ["Other k-points, in another valley or along a flat band, lie so near an edge in energy that whether the gap is direct is too close to tell. Taken at face value, the valence band is 0.01 eV lower at A than at Γ.", "On 18 k-points, with the screening and the empty bands cut off at 100 eV, G₀W₀'s gap is an unconverged 4.35 eV between the two states that form the edges with the basis correction, but before the bands mix. Extrapolating the mesh, from 8 and 18 points, changes that by +0.02 eV. The DFT code's own correction for the incomplete basis, taken from two further runs on that finer mesh, one without it and one with it and with the program's own choice of bands and screening cutoff, changes it by +0.55 eV. The self-energy's off-diagonal terms, which let the bands mix, are from one more run on that mesh, and change the gap by −0.11 eV. The numerical error is about ±0.25 eV, mostly from the basis. The basis's share of that error isn't measured for this crystal, but is taken as 40% of the correction, and at least 0.25 eV. That of the mixing isn't estimated, and is left out.", "Where r²SCAN mixes Zn's filled 3d levels into the valence top, the off-diagonal terms can undo part of that and raise the top, though no second code has checked by how much.", "The weights Z, the gaps between the same states and any remark on the bands' order are for the states before they mix.", "The compact d levels of Zn converge very slowly with the basis in GW, so where they form a band edge, the gap rests on the DFT code's correction for that basis, and may be off by a few tenths of an eV. Its accuracy isn't established for Zn, where the error may be larger.", "Spin–orbit coupling changes r²SCAN's gap by under 0.02 eV.", "The quasiparticle equation is linearised, but for the off-diagonal terms' effect, which is the difference between its roots with and without them. The weights Z are from the runs without the basis correction.", "The DFT code gives the quasiparticle levels and their correction for the basis, and our own scripts extrapolate them in k-points and interpolate them onto a denser mesh of k-points."]}, "run_times": {"this_property": ["G₀W₀@r²SCAN quasiparticle energies with their ground state (26 atoms, 2×2×2 k-mesh, 925 bands, 100 eV screening cutoff): 48 s on 4 vCPUs (AMD EPYC).", "G₀W₀@r²SCAN quasiparticle energies with their ground state (26 atoms, 18 k-points, 925 bands, 100 eV screening cutoff): 68 s on 16 vCPUs (AMD EPYC).", "r²SCAN single point with band energies (26 atoms, 48 k-points, bands at 4 k-points): 18 s on 4 vCPUs (Intel Xeon).", "G₀W₀@r²SCAN quasiparticle energies without the basis correction, with their ground state (26 atoms, 18 k-points, 925 bands, 100 eV screening cutoff): 6.3 min on 4 vCPUs (Intel Xeon).", "G₀W₀@r²SCAN quasiparticle energies with the basis correction, with their ground state (26 atoms, 18 k-points, 600 bands, 101 eV screening cutoff): 6.5 min on 4 vCPUs (Intel Xeon).", "G₀W₀@r²SCAN quasiparticle energies with the basis correction and off-diagonal terms, with their ground state (26 atoms, 18 k-points, 600 bands, 101 eV screening cutoff): 3.8 min on 4 vCPUs (Intel Xeon).", "r²SCAN+SOC single point with band energies (26 atoms, 48 k-points, with a search for the band edges over many further k-points): 29 s on 16 vCPUs (AMD EPYC).", "Together these used 97 vCPU-minutes."]}}